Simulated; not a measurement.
{"defect": "O in place of N", "place": "2.4 Å into the amorphous Si₃N₄ from interface 2, Si₃N₄ under SiO₂", "stack": "SiO₂ on Si₃N₄", "series": ["O on the N site of amorphous Si₃N₄ in a stack of SiO₂ on Si₃N₄, by its depth at interface 2, Si₃N₄ under SiO₂"], "model": "The clean cell has 264 atoms and is 11.3 × 11.3 Å in the plane. It repeats 14 Å of amorphous Si₃N₄ and 12 Å of amorphous SiO₂, with no vacuum. The two glasses are one small, fully bonded network, of about 2.8 g/cm³ in the nitride and 2.3 in the oxide. 7% of the nitride's atoms are H, which its band edges and permittivity leave out. The cell is one of 48 networks that were annealed by switching bonds under a model of springs, with 11 H atoms on chosen sorts of site. The learned potential PET-MAD relaxed the lowest, and r²SCAN chose among eight for a low energy, a clean gap and a usual density. The cell was aged until 47 anneals and pushes with PET-MAD proposed nothing that r²SCAN put 0.01 eV lower. r²SCAN then relaxed its atoms and its period. A real interface has many local structures, and this is only one.", "method": "Plane-wave PAW DFT in our DFT code, with waves that fade out about a cutoff of 510 eV and end at 561, the one k-point (¼, ¼, ¼) and 0.01 eV of Gaussian smearing. The meta-GGA r²SCAN and the screened hybrid HSE06 each relaxed all the atoms, at a fixed lattice. The learned potential PET-MAD, which knows no charge, relaxed 52 starts near this site and proposed 14 forms. Rough neutral single points, and then the relaxed states' orbitals, suggested which charges could be stable with the Fermi level between about -0.3 and 4.7 eV on HSE06's scale below. No charge past ±4 was tried, nor past ±2 in a cell that differs from the clean one only by an O atom or an added H. r²SCAN relaxed the likeliest forms, and some that were built by rule, with the charge +1 or 0. In each charge that it held, it also relaxed any new form among the lowest two that another learned potential found from those forms and 32 or more distortions. That search had two rounds, whose starts and forms are counted together, repeats included. The second had more and other distortions, and handed up to twice as many forms to r²SCAN. HSE06 relaxed the lowest of them and further starts, with the charge +1. Each charge's lowest state was then solved again, in every functional, with a free spin and a search for lower electronic states. A charge counts only if it stays at the defect. Its periodic images are removed by this study's own solution of Komsa and Pasquarello's model, with a Gaussian charge and a fitted dipole between layers of calculated permittivity, lined up at the far atoms. As a check, HSE06 relaxed each state again in a cell of twice the area, without that search. A layer's band edges are calculated apart, in the same functional on a k-mesh, and lined up by the potential at its inner atoms. They are the bulk material's, and lack a thin layer's confinement, though a monolayer's are those of the lone sheet. A crystal's have r²SCAN's shift from spin–orbit coupling, which nothing else has, and a glass's lie in the tails of its bands. No energy has vibrations or temperature.", "known_errors": "Against 10 measured levels of dangling bonds at Si and SiC under SiO₂, HSE06 was 0.58 eV off on average (28% of the gap). That failed our check, as it did no better between like cases than predicting no change. On Si its +1/0 levels were on average 0.31 eV too low (28%), and its 0/−1 levels 0.13 eV too high (12%). On SiC those of a C adatom over a second-layer C, which may not be the measured centre, were 2.01 eV too high (62%). Against 46 measured levels of main-group defects in bulk crystals, placed in the middle of such stacks' channels, HSE06 gave a value for 43, and was 0.13 eV off on average (7% of the gap). That missed our marks, but beat predicting no change between like cases. Against 24 measured levels of transition metals placed likewise, HSE06 was 0.18 eV off on average (13% of the gap). That passed our check. Against 9 measured levels in insulators, which are less surely assigned, HSE06 gave a value for 7, and was 0.54 eV off on average (8% of the insulator's calculated gap), mostly too low. That missed our marks, but beat predicting no change between like cases. Against 36 measured valence offsets at insulators, HSE06 was 0.73 eV off on average (36% of their size), mostly too low. That missed our marks, but beat predicting no change between like cases. HSE06's isotropic hyperfine couplings were a median of 22% from 9 measured ones. That missed our marks, but beat predicting no change between like cases. This stack's HSE06 barrier for holes from amorphous Si₃N₄ into amorphous SiO₂, as a mean over its interfaces, is 0.28 eV (11%) under one laboratory's measurement. At the nitride's K centre (a dangling bond on Si with three N behind it), HSE06 had the neutral's spin on that Si, as measured, at 6 of 6 sites, and the measured negative U at 2 of 6 sites (with no value at 1). The mean of its two levels was 1.22 eV too low (27% of the gap). This is no independent check. A 4×4 k-mesh moved r²SCAN's formation energies of seven defects by up to 0.03 eV (about 1%) in a stack on Si that is 12 Å wide, and a Si vacancy's by 0.18 eV (about 5%) in one of 11 Å. The search for forms had one round unless the method says two, and it can miss a lower one, above all in a glass. After one round, a harder search put some charge over 0.1 eV lower in r²SCAN in 18 of 70 random defects, by 0.55 eV on average (19% of those formation energies) and up to 1.3. After two, a third round did so in 8 of 50 others, by 0.47 eV on average (23% of those formation energies) and up to 1.0. A state with fewer than two unpaired electrons had our DFT code's light search for lower electronic states, and its standard one lowered none of 180 such states. In 139 defects, VASP's r²SCAN levels on the same structures differed by 0.02 eV on average (0.8% of the first layer's HSE06 gap).", "notes": ["Other charges were tried only in r²SCAN, which gave none that HSE06 took up. This cell can't show a shallow level."], "conventions": "Edges, levels and orbitals count from each functional's own valence edge of amorphous Si₃N₄, where that layer comes nearest to the defect. A formation energy has the Fermi level there, and exchanges atoms with O₂ molecules and N₂ molecules. Atoms keep their numbers in the clean stack. The near atoms' places count from the defect's centre, with z across the layers. Each is at its periodic image nearest that, so a bond may cross the cell's edge. An IAO charge is an atom's charge in our DFT code's intrinsic atomic orbitals.", "the_site_in_the_clean_stack_in_HSE06": {"atoms": [{"atom": "N51", "bonds_angstrom": ["Si 1.709", "Si 1.736", "Si 1.744"], "bond_angles_degrees": [104.4, 126.0, 127.6], "iao_charge": -1.12}]}, "band_edges_eV": {"HSE06": {"amorphous Si₃N₄": {"valence": 0.0, "conduction": 4.44}, "amorphous SiO₂": {"valence": -2.33, "conduction": 5.14}}, "HISS": {"amorphous Si₃N₄": {"valence": 0.0, "conduction": 5.27}, "amorphous SiO₂": {"valence": -2.54, "conduction": 6.0}}, "TASK": {"amorphous Si₃N₄": {"valence": 0.0, "conduction": 4.51}, "amorphous SiO₂": {"valence": -2.29, "conduction": 6.21}}, "r²SCAN": {"amorphous Si₃N₄": {"valence": 0.0, "conduction": 3.55}, "amorphous SiO₂": {"valence": -2.11, "conduction": 4.25}}}, "lowest held charges as the Fermi level rises through the gap of amorphous Si₃N₄": {"HSE06": ["+1"], "HISS": ["+1"], "TASK": ["+1"], "r²SCAN": ["+1"]}, "charge_states": [{"charge": "+1", "formation_energy_eV": {"HSE06": -3.33, "HISS": -3.86, "r²SCAN": -2.71}, "in_HSE06": {"net_spin_moment_mu_B": 0, "atoms": [{"atom": "O265", "bonds_angstrom": {"Si117": 1.738, "Si119": 1.786, "Si157": 1.864}, "bond_angles_degrees": [105.3, 126.4, 126.9], "iao_charge": -0.82}], "new_bonds_angstrom": {"Si117–O265": 1.74, "Si119–O265": 1.79, "Si157–O265": 1.86}, "largest_move_of_a_host_atom_angstrom": {"within 5 Å": 0.1, "beyond": 0.06}, "included_correction_for_periodic_images_eV": 0.14, "near_atoms_angstrom": {"O265": [0.0, 0.0, 0.0], "Si117": [0.94, -1.4, 0.43], "Si119": [-1.0, -0.52, -1.38], "Si157": [0.28, 1.75, 0.58], "N37": [1.16, -2.13, -1.09], "O261": [-2.06, 0.67, -1.59], "N17": [-2.02, -1.73, -0.65], "N22": [2.01, 1.8, 0.49], "N8": [-0.5, 2.68, -0.57], "O250": [1.85, 0.62, -2.01], "O198": [-0.2, -0.57, -2.8], "N56": [-0.06, -2.68, 1.02], "N1": [1.27, 0.26, 2.67], "N26": [-0.32, 2.09, 2.17], "N38": [2.38, -1.41, 1.35], "Si132": [2.9, 1.35, -1.0], "Si171": [-1.62, -3.11, 0.35]}}, "change of HSE06's formation energy in a cell of twice the area, eV": -0.01}], "to_add_to_HSE06's_formation_energies_eV": {"with N from amorphous Si₃N₄ that is in equilibrium with the element Si": -1.57, "with O from amorphous SiO₂ that is in equilibrium with the element Si": 4.29}, "charges_tried_and_not_held": {"r²SCAN": {"0": "the charge or a change of bonds went elsewhere in the stack"}}, "agreement_of_the_functionals": {"formation_energies_of_one_sign": "1 of 1"}, "run_times": ["r²SCAN relaxation in our DFT code, 7 runs (264 atoms): 37 to 664 s each on 16 vCPUs (AMD EPYC, Intel Xeon).", "search of the defect's forms with the learned potential PET-MAD, 2 runs (264 atoms): 166 to 321 s each on 16 vCPUs (AMD EPYC, Intel Xeon).", "r²SCAN single point with a search for lower states in our DFT code (264 atoms): 89 s on 16 vCPUs (AMD EPYC).", "r²SCAN rough single points on the proposed forms in our DFT code, 4 runs (264 atoms): 73 to 106 s each on 16 vCPUs (AMD EPYC, Intel Xeon 6975P-C).", "relaxations with a learned potential, and not DFT, 2 runs (264 atoms): 7 to 9 s each on one shared H100.", "r²SCAN single point with a search for lower states in our DFT code (264 atoms): 10 s on one H100.", "HSE06 relaxation in our DFT code (264 atoms): 22 s on one H200.", "HSE06 single point with a search for lower states in our DFT code (264 atoms): 29 s on one H200.", "HSE06 relaxation in our DFT code (264 atoms): 262 s on 16 vCPUs (AMD EPYC).", "HSE06 single point with a search for lower states in our DFT code (264 atoms): 826 s on 32 vCPUs (Intel Xeon).", "HISS single point with a search for lower states in our DFT code (264 atoms): 42 s on one H100.", "HISS single point with a search for lower states in our DFT code (264 atoms): 62 s on one H200.", "TASK single point with a search for lower states in our DFT code, 2 runs (264 atoms): 92 to 214 s each on 16 vCPUs (AMD EPYC, Intel Xeon 6975P-C).", "HSE06 relaxation in our DFT code (528 atoms): 490 s on 60 vCPUs (Intel Xeon).", "HSE06 relaxation in our DFT code (528 atoms): 28 s on one H100."]}